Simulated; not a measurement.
{"formula": "SrFeSn(PO4)3", "space_group": "R-3", "property": "magnetic ground state among collinear orders", "method": {"name": "r²SCAN+U (U = 2.5 eV on Fe)", "program": "dft", "known_error": "On oxides and halides with a U in our tests, it told rightly whether a magnet has a net moment or is an antiferromagnet in 158 of 184, missed measured ordered moments by 0.3 μB on average, and gave an order to 10 of 11 that really have none. Its competing phases and elements may have used one too. Put on one zero, their energies agreed within 0.13 meV per atom in nine of ten, but about one magnetic run in fifty ended in another state."}, "notes": ["The moments are spins alone, and a site's is that within a sphere whose radius is about 0.4 of its atom's shortest bond.", "A label such as O3 counts that element's sites, in the structure's order.", "The values with spin–orbit coupling rest on a further run, with no atom moved and the spins started along c. All the others leave it out.", "In our tests on oxides, the gap in r²SCAN with a U missed measured ones by 0.5 eV on average, and was about as often too wide as too narrow."], "caution": "Some of these results are doubtful; see the notes after them.", "structure": {"cell": {"a": 8.45, "c": 22.947}, "sites": [["Sr", "3a", 0, 0, 0], ["Sr", "3b", 0, 0, 0.5], ["Fe", "6c", 0, 0, 0.1513], ["Sn", "6c", 0, 0, 0.3516], ["P", "18f", 0.0024, 0.292, 0.7513], ["O", "18f", 0.0134, 0.2108, 0.6924], ["O", "18f", 0.0203, 0.829, 0.5885], ["O", "18f", 0.062, 0.8417, 0.1981], ["O", "18f", 0.0618, 0.8566, 0.9071]], "relaxed_in": "r²SCAN+U (U = 2.5 eV on Fe)", "starting_structure": "a calculated one from the Open Quantum Materials Database"}, "values": {"magnetic_order": "antiferromagnetic", "kind_of_order_is_decided_in_this_method": true, "net_moment_μB_per_formula_unit": 0.0, "site_moments_μB": {"Fe": [4.08, -4.08], "O3": [0.07, -0.07], "O4": [0.05, -0.05]}, "with_spin_orbit": {"sizes_of_spin_moments_μB": {"Fe": 4.08}}, "without_it_on_the_same_k_points": {"sizes_of_spin_moments_μB": {"Fe": 4.08}}, "list_of_orders": [{"order": "spins opposed in all of the Fe–Fe pairs at 4.93 Å and none at 6.94 Å", "energy_meV_per_magnetic_atom": -0.8}, {"order": "the ground state's order (spins opposed in all of the Fe–Fe pairs at 4.93 Å and all at 6.94 Å)", "energy_meV_per_magnetic_atom": -0.7}, {"order": "spins opposed in 2/3 of the Fe–Fe pairs at 4.93 Å and none at 6.94 Å", "energy_meV_per_magnetic_atom": -0.5}, {"order": "spins opposed in 2/3 of the Fe–Fe pairs at 4.93 Å and all at 6.94 Å", "energy_meV_per_magnetic_atom": -0.5}, {"order": "parallel spins", "energy_meV_per_magnetic_atom": 0}]}, "ground_state": {"method": "r²SCAN+U", "program": "dft", "energy_above_hull_meV_per_atom": 6}, "notes_on_the_results": {"notes": ["By their coarse meshes of k-points, the list's energies can be several meV off.", "The lowest orders that were compared lie within 1 meV per magnetic atom of each other, so in this method the crystal would order only below about 10 K, if at all, unless other pairs of spins couple more strongly.", "Started from a learned potential's guess instead, DFT relaxes the crystal into another form, with space group R-3 and 13.02 Å³ per atom, which is 3 meV per atom lower. That form is antiferromagnetic, with moments of up to 4.07 μB within atomic spheres.", "Spins are opposed in all of the Fe–Fe pairs at 4.93 Å and in all at 6.94 Å. The spins form alternating (012) layers, 2.4 to 3.7 Å apart.", "This is the lowest state found from nine collinear starts. The list's distances and energies, per Fe, are from rougher runs with fewer k-points, on the structure relaxed from parallel spins. With the full k-points, and relaxed only where that promised a gain, this state lies 0.7 meV per Fe below parallel spins. Relaxing this order promised next to no gain, so its structure is the one to which the parallel start relaxed. The list leaves out further states, from −0.3 up."]}}